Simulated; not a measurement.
{"property": "local vibrational modes of a defect", "host": "Hf₀.₅Zr₀.₅O₂ in hafnia's polar orthorhombic form, with Hf and Zr in alternate (001) planes", "formula": "HfZrO4", "defect": "W on a site of Hf paired with an interstitial O", "symbol": "W_Hf–O_i", "charge": "-1", "space_group_of_the_host": "Pc", "series": ["Local modes of an interstitial O paired with another defect, in Hf₀.₅Zr₀.₅O₂ in hafnia's polar orthorhombic form, with Hf and Zr in alternate (001) planes", "Local modes of W_Hf–O_i in Hf₀.₅Zr₀.₅O₂ in hafnia's polar orthorhombic form, with Hf and Zr in alternate (001) planes, by charge", "Local modes of W_Hf–O_i(-1) across hosts"], "method": "Every value is calculated by DFT, and not measured, in the plane-wave PAW program VASP 6.6.1, and is in the meta-GGA r²SCAN unless it's under another method's name. The cell has 144 sites, on the lattice of r²SCAN in our DFT code, with one mean-value k-point, a cutoff of 500 eV and the PAW files Hf_sv_GW, O_GW_new, W_sv_GW and Zr_sv_GW. Its charge has a uniform background, and its forces no correction for that. Each run began with a rough one in PBEsol, from neutral atoms, whose mismatch in charge can set off a BRMIX warning there. The form and spin that it starts from were the lowest at this charge in HSE06, in a search of many sites, shapes and spins in our DFT code, on an earlier build, in which this charge is stable for some Fermi levels. That leaves out states whose carrier spreads into the host's bands. Such a search misses a lower form in about 4% of cases. r²SCAN relaxed that start, and moved the light atom (O#1) by ±0.02 Å along three axes. The other force constants began as the perfect supercell's in r²SCAN, with guessed springs for new bonds. Those that a local mode needs were then calculated, by further moves along it, until at least 95% of it lay along calculated moves. That analysis is by our own code. To compare methods, r²SCAN, the screened hybrid HSE06 and the GGAs PBEsol and RPBE were each set to relax the defect in a cell of 96 sites with one k-point, and to move it there along the highest of those modes, up to three (only the highest of a degenerate set), allowing for a small change in their shape. All keep that one lattice. Each method's own would change its values. There is no dispersion term, spin–orbit coupling, temperature or zero-point expansion of the lattice.", "lab_check": "For modes of heavier atoms, r²SCAN passed a check against 45 measured lines in semiconductors, with none in an oxide. It found no mode for one. Its harmonic values of the rest were 2.0% off on average and 9% at worst, and its changes between defects in one host were 8% off, with the right sign in 269 of the 270 that were over 3%. HSE06 was about 2% off, and PBEsol and RPBE 3 to 4% too low. Over both H and heavier atoms, 45 isotope shifts were 4.6% off. Most of the measured lines were read in abstracts, reviews and tables, and no mode in a gap of the host's bands was among them.", "known_error": "Most defects' modes in such crystals differ by under 3% between this cell and a smaller one. But among those for which the smaller was given up, as here, they differed by up to 15%, and no cell larger than this one was tried. Harder PAW files at 950 eV changed 115 defects' modes by 0.5% on average and 7% at most. Moving every atom changed three defects' by at most 0.2%. A mode near a band's edge can count as local in one cell and not in another, and one can be missed if it's weakly localised, above all in a gap, or if it lies mostly on a displaced neighbour. Under 1,000 cm⁻¹ HSE06's values, which come from its forces, are now and then rough. ", "definitions": "A local mode here lies outside the perfect crystal's phonon bands (over 1% above their top, or in a gap and 2.5% clear of them), and has at least 30% of its kinetic energy on the light atoms and their neighbours. The defect's other atoms may have modes of their own, which are given apart, and only where they were calculated and lie over 2% above the bands. The point group is that of the atoms within about 3 Å of the defect, to 0.05 Å. Modes that it makes degenerate are given as one, at their mean, since the cell's shape and its k-points can split them, and can lower the point group too. Wavenumbers are harmonic unless they're called anharmonic, and are for each element's commonest isotope. Whether a mode shows in infrared absorption or Raman scattering isn't calculated. A light atom's force constants and own wavenumbers are with every other atom held, along its three principal axes, and aren't lines of a spectrum. Its quartiles are those of the wavenumbers among which its kinetic energy along that axis is shared once all atoms move. Inside the host's bands these are rough, since they rest mostly on the perfect crystal's force constants, and are no sharp lines. A small v is a vacancy.", "notes": ["A smaller cell, of 96 sites, was tried first and given up. A light atom's bond came out 0.9% off the search's."], "structure_in_r²SCAN": {"shape": "One O lies between the sites, with 1 W at 1.99 Å, 1 Hf at 2.12 Å, 1 Zr at 2.16 Å and 6 O at 2.31 to 2.66 Å. One W lies 0.30 Å from a 7-fold site of Hf, with 7 O at 1.86 to 2.26 Å. One O lies between the sites, with 1 W at 1.86 Å, 2 Zr at 2.30 to 2.37 Å and 7 O at 2.31 to 2.74 Å. A 3-fold site of O is empty, 1.24 Å from the O, 1.92 Å from the W and 1.19 Å from the O.", "point_group": "C1", "atoms_Å": {"O#1": "0.000 0.000 0.000", "W#2": "0.731 -1.819 -0.322", "Hf#3": "-2.001 0.637 -0.291", "Zr#4": "0.250 0.611 2.061", "O#5": "-0.187 -1.341 -1.866", "O#6": "1.139 -1.226 1.656", "O#7": "-1.697 -0.211 1.714", "O#8": "-0.830 2.152 0.861", "O#9": "-0.927 1.805 -1.697", "O#10": "-1.273 -3.533 -1.923", "O#11": "-0.243 -5.494 -1.064"}, "largest_force_left_eV/Å": 0.008}, "electrons_in_r²SCAN": {"net_spin_μB": 1, "moments_in_the_atoms'_spheres_μB": {"W#2": 0.81}, "least_gap_within_one_spin_at_the_k_point_eV": 1.09, "energies_of_other_net_spins_above_it_unrelaxed_with_96_sites_and_one_k_point_eV": {"3 μB": 3.33}}, "top_of_the_host's_phonon_bands_in_r²SCAN": "784 cm⁻¹, from the force constants of a perfect cell of 144 sites. Those lack the long-range field of the longest longitudinal optical waves, which may lie higher, or in a gap. Without that field a gap among the optical bands can also close, and a mode in it then isn't listed.", "local_modes": [{"r²SCAN_wavenumber_cm⁻¹": 799, "degeneracy": 1, "lies": "2% above the host's phonon bands, but so near them that the longest longitudinal optical waves, which the cell lacks, may reach it", "shares_of_its_kinetic_energy": {"O#5": 0.23, "O#1": 0.21, "O#10": 0.11, "O#11": 0.1, "O#6": 0.03, "O#7": 0.02}, "moves_for_a_longest_of_1": {"O#1": "-0.40 0.75 0.46", "W#2": "0.03 -0.04 0.03", "O#5": "-0.43 0.11 -0.90", "O#6": "-0.12 0.29 0.19", "O#7": "0.17 0.22 -0.14", "O#8": "0.10 -0.19 -0.13", "O#9": "0.03 -0.05 0.10", "O#10": "-0.05 -0.50 0.50", "O#11": "-0.37 0.50 -0.17"}, "changes_of_bonds_with_those_moves": {"O#1–W#2": 0.95, "O#1–Hf#3": -0.54, "O#1–Zr#4": -0.63, "O#1–O#5": 1.48, "O#1–O#6": 0.18, "O#1–O#7": -0.78, "O#1–O#8": -1.2, "O#1–O#9": -0.47}, "isotopes_in_r²SCAN": [{"change": "¹⁸O in place of ¹⁶O at O#1", "no_value": "It then mixes with other modes, or no longer counts as local."}], "by_method_with_96_sites_and_one_k_point_cm⁻¹": {"r²SCAN": 804, "HSE06": 810, "PBEsol": 779, "RPBE": 789}, "methods'_range_as_%_of_their_mean": 3.9}], "modes_above_the_bands_on_the_defect's_other_atoms": [{"r²SCAN_wavenumber_cm⁻¹": 827, "atom_with_the_largest_share": "O (42%), 4.2 Å from the nearest light atom, with Hf at 1.97 Å, Zr at 2.01 Å, Zr at 2.07 Å, O at 2.38 Å, O at 2.44 Å and O at 2.45 Å"}], "light_atoms_in_r²SCAN": [{"atom": "O#1", "neighbours_Å": {"W#2": 1.987, "Hf#3": 2.12, "Zr#4": 2.164, "O#5": 2.306, "O#6": 2.354, "O#7": 2.421, "O#8": 2.462, "O#9": 2.645}, "principal_axes": [{"axis": "-0.54 0.76 0.36", "force_constant_eV/Å²": 23.9, "own_wavenumber_cm⁻¹": 637, "quartiles_cm⁻¹": [480, 630, 800]}, {"axis": "-0.49 0.06 -0.87", "force_constant_eV/Å²": 18.5, "own_wavenumber_cm⁻¹": 561, "quartiles_cm⁻¹": [430, 600, 670]}, {"axis": "0.68 0.64 -0.34", "force_constant_eV/Å²": 8.27, "own_wavenumber_cm⁻¹": 375, "quartiles_cm⁻¹": [250, 340, 440]}]}], "bonds_by_method_with_96_sites_and_one_k_point_Å": {"O#1–W#2": {"r²SCAN": 2.003, "HSE06": 2.01, "PBEsol": 2.0, "RPBE": 2.005}}, "host_crystal": {"primitive_cell_Å": ["0.0000 5.0511 0.0000", "-0.0077 0.0000 5.0781", "5.2654 0.0000 -0.0080"], "supercell_matrices": {"144 sites": [[-2, 1, -1], [1, -2, -1], [-1, -2, 1]], "96 sites": [[0, 0, 2], [1, 2, 0], [-2, 0, 1]]}}, "run_times": ["r²SCAN relaxation, force constants and local modes, in VASP, in the small cell (97 atoms): 11,272 s on 16 vCPUs (AMD EPYC).", "r²SCAN relaxation, force constants and local modes, in VASP, in the main cell (145 atoms): 12,955 s on 32 vCPUs (Intel Xeon).", "r²SCAN relaxation and displacements, in VASP, in the small cell (97 atoms): 3,276 s on 16 vCPUs (AMD EPYC).", "another method's or cell's relaxation and displacements, in VASP, with no result as it passed its time limit: 43,204 s on 32 vCPUs (Intel Xeon).", "HSE06 relaxation and displacements, in VASP, in the small cell (97 atoms): 25,945 s on 60 vCPUs (Intel Xeon).", "PBEsol relaxation and displacements, in VASP, in the small cell (97 atoms): 1,552 s on 16 vCPUs (AMD EPYC).", "RPBE relaxation and displacements, in VASP, in the small cell (97 atoms): 2,613 s on 16 vCPUs (AMD EPYC).", "r²SCAN single point at another spin, in VASP, in the small cell (97 atoms): 481 s on 16 vCPUs (AMD EPYC)."]}